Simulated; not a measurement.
{"formula": "CuPtRhS4", "space_group": "Imma", "property": "band gap", "method": {"name": "HSE06, without phonons or spin–orbit coupling, but for the values that name the coupling", "program": "dft"}, "notes": ["HSE06's band edges were sought on its k-mesh, at points where the ground state's bands lie at or near their edges, and where its own levels pointed to a narrower gap. So a place that symmetry doesn't fix is usually taken from those bands, and is only rough.", "The change that spin–orbit coupling makes to the gap is from HSE06 made self-consistent with it.", "Coordinates of k are in the reciprocal axes of the conventional cell."], "structure": {"cell": {"a": 6.953, "b": 7.032, "c": 9.889}, "sites": [["Cu", "4e", 0, 0.25, 0.6298], ["Pt", "4a", 0, 0, 0], ["Rh", "4c", 0.25, 0.25, 0.25], ["S", "8h", 0, 0.021, 0.2415], ["S", "8i", 0.2326, 0.25, 0.0107]], "relaxed_in": "r²SCAN", "starting_structure": "a calculated one from the Alexandria database"}, "values": {"band_gap_eV": 1.28, "gap_type": "indirect", "valence_top_at": "near k = (0.5, 0, 0)", "conduction_bottom_at": "near k = (0.52, 0.43, 0)", "least_direct_gap_eV": 1.54, "least_direct_gap_at": "near k = (0.52, 0.41, 0.03)", "band_gap_with_spin_orbit_eV": 1.34, "least_direct_gap_with_spin_orbit_eV": 1.57}, "ground_state": {"method": "r²SCAN", "program": "dft", "energy_above_hull_meV_per_atom": 0, "band_gap_eV": 0.66, "band_gap_with_spin_orbit_eV": 0.69, "magnetic_order": "none"}, "notes_on_the_results": {"on_the_method": {"known_error": "In our tests on 13 compounds of Ru, Rh or Os without moments, to which it gave under 2.3 eV, HSE06's gap was always wider than the measured one, by 0.35 eV on average."}}, "run_times": {"this_property": ["HSE06 single point with band energies, 3 runs (14 atoms): from 18 s (16 k-points, bands at 3 k-points) to 52 s (4×4×4 k-mesh, bands at 4 k-points) on 16 vCPUs (AMD EPYC), summing to 1.8 min.", "HSE06+SOC single point with band energies (14 atoms, 16 k-points, bands at 3 k-points): 4.0 min on 16 vCPUs (Intel Xeon).", "Together these used 93 vCPU-minutes."]}}